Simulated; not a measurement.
{"formula": "Mn2CrTe6", "space_group": "P-31m", "property": "band gap", "method": {"name": "HSE06, without phonons or spin–orbit coupling", "program": "dft", "known_error": "In our tests HSE06 left no gap in two magnets that are measured to have one of about 1 eV or more."}, "notes": ["The calculation keeps the crystal's symmetry, so it could miss a gap that needs orbitals or charges to order, or atoms to pair.", "The remaining notes are on the crystal's structure and ground state.", "r²SCAN+rVV10 can give a metal moments that are too large, or that the real one lacks, and can choose the wrong order."], "caution": "The crystal's structure or ground state is in some doubt; see the notes after the results.", "values": {"band_gap_eV": 0.0}, "structure": {"cell": {"a": 6.803, "c": 5.932}, "sites": [["Mn", "2c", "1/3", "2/3", 0], ["Cr", "1a", 0, 0, 0], ["Te", "6k", 0.3347, 0, 0.2484]], "relaxed_in": "r²SCAN+rVV10", "starting_structure": "a calculated one from the Alexandria database"}, "ground_state": {"method": "r²SCAN+rVV10", "program": "dft", "energy_above_hull_meV_per_atom": 0, "band_gap_eV": 0.0, "band_gap_with_spin_orbit_eV": 0.0, "magnetic_order": "antiferromagnetic", "kind_of_order_is_decided_in_this_method": false}, "notes_on_the_results": {"notes": ["The remaining notes are on the crystal's structure and ground state.", "The magnetic order is undecided, since the lowest states are too close to rank with confidence."]}, "run_times": {"this_property": ["HSE06 single point with band energies, 2 runs (18 atoms, 48 k-points, bands at 6 k-points, spin-polarised): 89 s to 1.9 min each on 32 vCPUs (AMD EPYC).", "PBEsol+U single point, 6 runs (18 atoms, 12 k-points, spin-polarised): 10 to 17 s each on 4 vCPUs (AMD EPYC), summing to 85 s.", "PBEsol+U search for the lowest filling of the orbitals (18 atoms, 12 k-points, spin-polarised, light settings): 10 s on 4 vCPUs (AMD EPYC).", "Together these used 1.9 vCPU-hours."]}}